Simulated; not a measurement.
{"formula": "TlMgRuF6", "space_group": "Cm", "property": "altermagnetism and spin splitting", "method": {"name": "r²SCAN", "program": "dft", "known_error": "Its classing of a given order agreed with a second analysis for all 137 antiferromagnets in our tests, so it is as sure as the calculated order and structure."}, "notes": ["These values belong to the calculated collinear order, which may well not be the real one, and another order would have others.", "The values leave out spin–orbit coupling.", "The remaining notes are on the crystal's structure and ground state.", "The magnetic orders were compared without spin–orbit coupling, which is strong on Ru, and can change which is lowest.", "r²SCAN can choose the wrong magnetic order, or give one to a crystal that really has none."], "caution": "The crystal's structure or ground state is in some doubt; see the notes after the results.", "structure": {"cell": {"a": 12.689, "b": 7.314, "c": 7.341, "beta": 124.93}, "sites": [["Tl", "2a", 0, 0, 0], ["Tl", "2a", 0.1469, 0, 0.6513], ["Mg", "4b", 0.3222, 0.25, 0.4031], ["Ru", "2a", 0.5723, 0, 0.4066], ["Ru", "2a", 0.5719, 0, 0.9062], ["F", "2a", 0.2604, 0, 0.3618], ["F", "2a", 0.4926, 0, 0.0727], ["F", "2a", 0.6516, 0, 0.74], ["F", "2a", 0.884, 0, 0.4626], ["F", "4b", 0.1862, 0.2909, 0.087], ["F", "4b", 0.1989, 0.3047, 0.4838], ["F", "4b", 0.4496, 0.1981, 0.3347], ["F", "4b", 0.4547, 0.2066, 0.7239]], "relaxed_in": "r²SCAN", "starting_structure": "a calculated one from the Alexandria database"}, "values": {"is_altermagnet": false, "largest_spin_moment_within_a_sphere_μB": 0.65, "best_other_order_less_best_altermagnet_meV_per_magnetic_atom": -20}, "ground_state": {"method": "r²SCAN", "program": "dft", "energy_above_hull_meV_per_atom": 41, "magnetic_order": "antiferromagnetic", "kind_of_order_is_decided_in_this_method": false}, "notes_on_the_results": {"notes": ["In the calculated order, spins are opposed in half of the Ru1–Ru2 pairs at 3.67 Å. An element's sites are numbered as they come in the structure. The real crystal's pattern can be another.", "It isn't an altermagnet, since a translation takes one spin's atoms to the other's, which makes the two spins' bands the same at every k-point. Of the orders that were searched, the best altermagnet lies 20 meV per Ru higher. That compares the best order of each sort on the structure and k-points of the search's rougher runs, and so leaves out what each gains by relaxing.", "The remaining notes are on the crystal's structure and ground state.", "The crystal's relaxation began in space group Imma with 18 atoms in the primitive cell, and didn't keep that symmetry.", "The magnetic order is undecided, since a start with parallel spins from this structure ends lower.", "Relaxed from the crystal's structure, a start with parallel spins ends as low or lower, so the magnetic order is in doubt.", "Without a U, the gap in r²SCAN of a compound with moments on an open d shell can be several times too narrow."]}}